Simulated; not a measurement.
{"formula": "Ca2MgSi2O7", "space_group": "P-42_1m", "property": "relaxed structure and ground state", "method": {"name": "revPBE+D3", "program": "dft", "in_general": "The crystal is relaxed with density functional theory in a plane-wave PAW code, using revPBE+D3, with spin. That is revPBE, a GGA functional, with the D3(BJ) correction for dispersion forces. DFT starts from a learned potential's guess (PET-MAD or PET-OMat) where that lies near the starting structure, and from the starting structure too where the guess goes far. A few collinear magnetic orders are tried wherever a moment survives, and the relaxation keeps the starting symmetry unless such an order lowers it. All this is at 0 K, for perfectly ordered crystals, without zero-point energy, spin–orbit coupling or a Hubbard U."}, "structure": {"cell": {"a": 7.836, "c": 5.002}, "sites": [["Ca", "4e", 0.1682, 0.6682, 0.4956], ["Mg", "2a", 0, 0, 0], ["Si", "4e", 0.3582, 0.8582, 0.0693], ["O", "2c", 0, 0.5, 0.8128], ["O", "4e", 0.3573, 0.8573, 0.7471], ["O", "8f", 0.0821, 0.1835, 0.7778]], "relaxed_in": "revPBE+D3", "starting_structure": "a calculated one from the Materials Project", "before_relaxation": {"space_group": "P-42_1m", "cell": {"a": 7.908, "c": 5.053}, "sites": [["Ca", "4e", 0.1699, 0.6699, 0.4973], ["Mg", "2a", 0, 0, 0], ["Si", "4e", 0.3591, 0.8591, 0.0693], ["O", "2c", 0, 0.5, 0.8135], ["O", "4e", 0.3573, 0.8573, 0.7495], ["O", "8f", 0.082, 0.1848, 0.7809]]}}, "values": {"volume_Å3_per_atom": 12.8, "density_g_per_cm3": 2.95, "formation_energy_eV_per_atom": -2.97, "band_gap_eV": 4.76, "least_direct_gap_eV": 5.2, "magnetic_order": "none"}, "notes_on_the_results": {"notes": ["Relaxed Ca₂MgSi₂O₇: space group P-42_1m, 24 atoms in the primitive cell, 12.80 Å³ per atom, 2.95 g/cm³", "Neighbours: Ca has 8 O at 2.39 to 2.73 Å. Mg has 4 O at 1.93 Å [MgO₄ tetrahedron]. Si has 4 O (1 at 1.61, 2 at 1.64 and 1 at 1.68 Å) [SiO₄ tetrahedron, angles 102 to 118°]. O1 has 2 Si at 1.68 Å (139° apart) and 2 Ca at 2.45 Å. O2 has 1 Si at 1.61 Å and 3 Ca (1 at 2.44 and 2 at 2.73 Å). O3 has 1 Si at 1.64 Å, 1 Mg at 1.93 Å and 2 Ca at 2.39 and 2.68 Å. The shortest Ca–Si distance is 3.00 Å, Mg–Si 3.04 Å, Si–Si 3.14 Å, Ca–Ca 3.73 Å and Ca–Mg 3.83 Å.", "Formation energy: −2.970 eV per atom, from fcc Ca (space group Fm-3m), hcp Mg (space group P6_3/mmc), Si (space group Fd-3m) and O₂ molecules.", "Magnetism: no moments survive from a start with parallel spins.", "Band gap (revPBE+D3): 4.76 eV, indirect, from Z to Γ. The least direct gap is 5.20 eV, at Γ."]}, "run_times": {"this_calculation": ["The learned potential PET-MAD, first guess at the structure, which DFT may not use (24 atoms): 12 s on 4 vCPUs (Intel Xeon).", "revPBE+D3 single point, 2 runs (24 atoms): 25 s (128 k-points) and 37 s (45 k-points, spin-polarised) on 4 vCPUs (Intel Xeon).", "revPBE+D3 relaxation (24 atoms, 45 k-points, 7 steps): 54 s on 4 vCPUs (AMD EPYC).", "revPBE+D3 single point with band energies, 2 runs (24 atoms, 45 k-points): 15 s (bands at 13 k-points) and 41 s (bands at 38 k-points) on 4 vCPUs.", "s-dftd3, D3 dispersion energies at several volumes (24 atoms): 2 s on 4 vCPUs (AMD EPYC).", "Together these used 12 vCPU-minutes."]}}